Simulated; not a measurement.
{"series": "Pt adatoms on faces of Ru", "what_changes": "the face", "about": "These values are gathered from the members' own records, and the series may have further members that aren't given here. A pair of members is compared in the methods that have both. The methods disagree on it if two put it in opposite orders, each by more than any stated margin, and it's otherwise too close to tell if one is within that margin. Signs are counted likewise. A percentage is null where the mean size is within the margin. Agreement between methods doesn't show that they're right.", "quantities": [{"quantity": "barrier for hopping, in the easiest direction, in eV", "methods_and_checks": ["Plane-wave PAW in the DFT code. Sites and paths were searched on a learned potential that was corrected to each member's first method, and were converged in every semilocal one, while any hybrid's values are single points. A barrier for hopping is the highest saddle on the lowest route that was found from the adatom's lowest site to a copy of it, less that site's energy. On flat faces, mostly of metals, r²SCAN+rVV10's barriers have a median error of 26% against 87 measurements, which misses our mark of 20%."], "members": [{"member": "Ru(0001)", "r²SCAN+rVV10": 0.287, "PBEsol": 0.274, "RPBE": 0.235}, {"member": "Ru(10-10)", "note": "Its own record lists a doubt.", "PBEsol": 0.445, "r²SCAN+rVV10": 0.451, "RPBE": 0.403}], "agreement": {"margin": 0.02, "all methods": {"on_each_member's_sign": {"agree": 2, "disagree": 0}, "on_each_pair's_order": {"agree": 1, "disagree": 0}}, "PBEsol against r²SCAN+rVV10": {"on_each_member's_sign": {"agree": 2, "disagree": 0}, "on_each_pair's_order": {"agree": 1, "disagree": 0}, "mean_difference": -0.0095, "mean_absolute_difference_as_percent_of_the_mean_size": 2.6, "mean_absolute_difference_in_changes_between_members_as_percent_of_their_mean_size": 4.3}, "RPBE against r²SCAN+rVV10": {"on_each_member's_sign": {"agree": 2, "disagree": 0}, "on_each_pair's_order": {"agree": 1, "disagree": 0}, "mean_difference": -0.05, "mean_absolute_difference_as_percent_of_the_mean_size": 13.6, "mean_absolute_difference_in_changes_between_members_as_percent_of_their_mean_size": 2.4}}}, {"quantity": "adsorption energy, in eV", "methods_and_checks": ["Plane-wave PAW in the DFT code. Sites and paths were searched on a learned potential that was corrected to each member's first method, and were converged in every semilocal one, while any hybrid's values are single points. An adsorption energy is from the clean slab and the free atom, and is negative where the atom binds. Against 26 measured adsorption energies of metal atoms, nearly all on metals, r²SCAN+rVV10's median error is 26% (0.53 eV; always guessing the measured median gives 15%), and it binds too strongly in 21. That misses our mark of 10%."], "members": [{"member": "Ru(0001)", "r²SCAN+rVV10": -5.581, "PBEsol": -5.83, "RPBE": -4.638}, {"member": "Ru(10-10)", "note": "Its own record lists a doubt.", "PBEsol": -6.534, "r²SCAN+rVV10": -6.224, "RPBE": -5.19}], "agreement": {"margin": 0.02, "all methods": {"on_each_member's_sign": {"agree": 2, "disagree": 0}, "on_each_pair's_order": {"agree": 1, "disagree": 0}}, "PBEsol against r²SCAN+rVV10": {"on_each_member's_sign": {"agree": 2, "disagree": 0}, "on_each_pair's_order": {"agree": 1, "disagree": 0}, "mean_difference": -0.279, "mean_absolute_difference_as_percent_of_the_mean_size": 4.7, "mean_absolute_difference_in_changes_between_members_as_percent_of_their_mean_size": 9.5}, "RPBE against r²SCAN+rVV10": {"on_each_member's_sign": {"agree": 2, "disagree": 0}, "on_each_pair's_order": {"agree": 1, "disagree": 0}, "mean_difference": 0.989, "mean_absolute_difference_as_percent_of_the_mean_size": 16.7, "mean_absolute_difference_in_changes_between_members_as_percent_of_their_mean_size": 14.2}}}]}